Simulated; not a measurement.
{"formula": "MnZrF6", "space_group": "R-3", "property": "phonon spectrum", "method": {"name": "harmonic phonons by finite displacements in r²SCAN+U", "program": "The DFT code for the forces and phonopy 4.13 for the interpolation, with our own scripts for the force constants and sums", "known_error": "In our tests of r²SCAN on magnetic insulators, mostly with a U, the highest optical frequency at Γ, without any longitudinal shift, was typically 1% from the measured one and at worst 35% (17 crystals), and the entropy, which lacks the spins' part, up to 22% too low (4)."}, "notes": ["The force constants are from frozen waves at 4 distinct wavevectors, on a superlattice that is at least 11 Å across.", "The LO–TO splitting is from Born charges and ε∞ found by perturbation theory with PBEsol+U, on the crystal as relaxed in PBEsol+U, with a U of 3.9 eV on Mn, so the longitudinal modes and the highest frequency are less sure than the rest.", "The optical frequencies at Γ are without the shift of the longitudinal modes.", "The sums over the modes are given whether or not the crystal survives to each temperature, and leave out anharmonicity, thermal expansion and the spins' part.", "An instability between the calculated wavevectors could be missed, as could a weak one to a uniform strain.", "The Debye temperature is that of a Debye spectrum with the same mean frequency, and can lie far from the usual one, which rests on the sound waves.", "The dispersion's lines are in the reciprocal axes of the conventional cell, and run from Γ up to the wave that doubles the primitive cell. A point with * is interpolated, which is least sure for the lowest branches, and can make a real mode imaginary. At ζ = 0 the longitudinal modes have their shift for that direction.", "Wavevectors q are in the reciprocal axes of the conventional cell.", "The remaining notes are on the crystal's structure and ground state.", "In our tests on five chlorides and bromides, the gap in r²SCAN with a U was up to 1.5 eV too narrow. We have tested no fluoride, whose gap may be several eV too narrow.", "r²SCAN+U can choose the wrong magnetic order, or give one to a crystal that really has none."], "structure": {"cell": {"a": 5.638, "c": 14.336}, "sites": [["Mn", "3a", 0, 0, 0], ["Zr", "3b", 0, 0, 0.5], ["F", "18f", 0.0079, 0.4287, 0.2479]], "relaxed_in": "r²SCAN+U (U = 1.7 eV on Mn)", "starting_structure": "a guess, made by putting other elements into another crystal's structure, and relaxing or resizing it with learned potentials"}, "values": {"has_imaginary_modes": false, "highest_frequency_cm-1": 634, "optical_frequencies_at_gamma_cm-1": [61, 61, 117, 117, 123, 130, 163, 163, 164, 229, 239, 239, 278, 278, 279, 468, 468, 490, 490, 491, 630], "highest_longitudinal_frequency_at_gamma_cm-1": 634, "frequencies_at_zone_boundary_cm-1": {"q = (0, 1/2, 1)": [42, 43, 72, 77, 114, 118, 119, 133, 133, 153, 168, 175, 194, 211, 244, 290, 294, 318, 468, 495, 495, 508, 569, 610], "q = (1/2, 0, 1/2)": [64, 69, 81, 86, 98, 106, 127, 150, 171, 172, 190, 212, 213, 229, 232, 249, 260, 280, 467, 470, 491, 492, 622, 627], "q = (0, 0, 3/2)": [81, 81, 83, 83, 94, 98, 144, 144, 164, 181, 181, 200, 223, 223, 249, 249, 254, 272, 467, 467, 491, 491, 623, 634]}, "dispersion_cm-1": {"(ζ, 0, 0)": {"ζ = 0": [0, 0, 0, 61, 61, 117, 118, 123, 130, 163, 164, 201, 229, 239, 239, 278, 279, 299, 468, 468, 490, 491, 630, 632], "ζ = 3/8*": [53, 57, 72, 83, 98, 106, 123, 135, 152, 172, 182, 197, 216, 227, 235, 258, 277, 291, 468, 475, 489, 494, 619, 626], "ζ = 3/4*": [57, 70, 77, 90, 95, 114, 124, 143, 155, 166, 181, 201, 214, 227, 238, 248, 270, 298, 467, 474, 486, 504, 617, 619], "ζ = 9/8*": [60, 63, 78, 85, 92, 112, 132, 135, 151, 170, 177, 203, 219, 231, 234, 259, 273, 284, 467, 473, 490, 495, 621, 627], "ζ = 3/2": [42, 43, 72, 77, 114, 118, 119, 133, 133, 153, 168, 175, 194, 211, 244, 290, 294, 318, 468, 495, 495, 508, 569, 610]}, "(ζ, ζ, 0)": {"ζ = 0": [0, 0, 0, 61, 61, 117, 118, 123, 130, 163, 164, 201, 229, 239, 239, 278, 279, 299, 468, 468, 490, 491, 630, 632], "ζ = 1/6*": [37, 52, 57, 75, 86, 110, 122, 138, 141, 166, 177, 211, 220, 225, 247, 255, 271, 298, 469, 472, 489, 493, 623, 628], "ζ = 1/4*": [53, 68, 72, 90, 92, 109, 130, 135, 143, 176, 186, 209, 212, 217, 236, 248, 272, 303, 467, 474, 491, 497, 615, 621], "ζ = 1/3*": [64, 69, 76, 86, 108, 111, 123, 135, 145, 167, 176, 195, 206, 219, 228, 259, 286, 308, 466, 480, 493, 502, 600, 613], "ζ = 1/2": [42, 43, 72, 77, 114, 118, 119, 133, 133, 153, 168, 175, 194, 211, 244, 290, 294, 318, 468, 495, 495, 508, 569, 610]}, "(0, 0, ζ)": {"ζ = 0": [0, 0, 0, 61, 61, 117, 117, 123, 130, 163, 163, 219, 229, 239, 239, 278, 278, 286, 468, 468, 490, 490, 630, 634], "ζ = 3/8*": [27, 27, 34, 67, 67, 120, 120, 122, 132, 165, 165, 221, 228, 237, 237, 274, 274, 285, 468, 468, 491, 491, 629, 634], "ζ = 3/4*": [50, 50, 61, 81, 81, 118, 127, 127, 141, 172, 172, 217, 232, 232, 234, 265, 265, 282, 467, 467, 492, 492, 626, 634], "ζ = 9/8*": [68, 68, 81, 87, 87, 109, 138, 138, 156, 179, 179, 207, 226, 226, 246, 254, 254, 277, 467, 467, 492, 492, 624, 634], "ζ = 3/2": [81, 81, 83, 83, 94, 98, 144, 144, 164, 181, 181, 200, 223, 223, 249, 249, 254, 272, 467, 467, 491, 491, 623, 634]}}, "density_of_states": {"bin_width_cm-1": 40, "percent_of_modes": [1, 12, 13, 12, 11, 13, 6, 7, 0, 0, 0, 7, 10, 0, 1, 7]}, "mean_frequency_cm-1": 254, "mean_frequency_by_element_cm-1": {"Mn": 206, "Zr": 243, "F": 264}, "debye_temperature_of_the_mean_frequency_K": 488, "widest_gap_cm-1": 148, "branch_groups": [{"branches": 18, "range_cm-1": [0, 318], "kinetic_energy_percent": {"F": 71, "Mn": 16, "Zr": 13}}, {"branches": 4, "range_cm-1": [466, 508], "kinetic_energy_percent": {"F": 86, "Zr": 14}}, {"branches": 2, "range_cm-1": [569, 634], "kinetic_energy_percent": {"F": 91}}], "zero_point_energy_meV_per_atom": 47.3, "vibrational_free_energy_meV_per_atom": {"50 K": 47, "100 K": 44, "200 K": 28, "298 K": 4, "600 K": -111, "1000 K": -321}, "vibrational_entropy_J_per_K_mol_atoms": {"50 K": 3.0, "100 K": 9.3, "200 K": 20.0, "298 K": 28.0, "600 K": 44.0, "1000 K": 56.4}, "isochoric_heat_capacity_J_per_K_mol_atoms": {"50 K": 5.8, "100 K": 12.2, "200 K": 18.6, "298 K": 21.3, "600 K": 23.9, "1000 K": 24.5}, "isochoric_specific_heat_at_298_K_J_per_g_K": 0.656, "mean_on_site_force_constant_N_per_m": {"Mn": 165, "Zr": 477, "F": 115}, "rms_displacement_along_one_axis_at_298_K_Å": {"Mn": 0.102, "Zr": 0.096, "F": 0.157}, "rms_displacement_along_one_axis_at_0_K_Å": {"Mn": 0.045, "Zr": 0.038, "F": 0.075}, "rms_displacement_by_axis_at_298_K_Å": {"Mn": {"c": 0.098, "perpendicular to c": 0.104}, "Zr": {"c": 0.092, "perpendicular to c": 0.098}, "F": {"c": 0.16, "perpendicular to c": 0.155}}}, "ground_state": {"method": "r²SCAN+U", "program": "dft", "energy_above_hull_meV_per_atom": 16, "magnetic_order": "antiferromagnetic"}, "notes_on_the_results": {"notes": ["The zone's boundary is listed only where a wave doubles the cell. The softest mode there has 38% of its kinetic energy on F, 38% on Zr and 24% on Mn. F moves furthest.", "The forces are those of its calculated antiferromagnetic order at 0 K.", "The remaining notes are on the crystal's structure and ground state.", "The crystal lies 16 meV per atom above another structure of this formula, one from our own calculations in space group C2/m."]}, "run_times": {"this_property": ["r²SCAN+U single point, 16 runs (16 atoms, 32 k-points, spin-polarised): 19 to 42 s each on 4 vCPUs (AMD EPYC), summing to 10 min.", "r²SCAN+U single point, 27 runs (32 atoms, 16 k-points, spin-polarised): 17 to 30 s each on 16 vCPUs (AMD EPYC), summing to 9.6 min.", "PBEsol+U single point (16 atoms, 32 k-points, spin-polarised): 10 s on 4 vCPUs (AMD EPYC).", "PBEsol+U relaxation (16 atoms, 32 k-points, spin-polarised, 9 steps): 22 s on 4 vCPUs (AMD EPYC).", "PBEsol+U relaxation, 2 runs (16 atoms, spin-polarised, 2 steps): 7 s (32 k-points) and 12 s (196 k-points) on 16 vCPUs (AMD EPYC).", "PBEsol+U single point with band energies, 2 runs (16 atoms, 196 k-points, spin-polarised): 13 s (bands at 40 k-points) and 15 s (bands at 51 k-points) on 16 vCPUs (AMD EPYC).", "PBEsol+U DFPT permittivity and Born charges with their ground state (16 atoms, 32 k-points, further k-points of its own for the field's response, spin-polarised): 21 s on 16 vCPUs (AMD EPYC).", "phonopy, phonon spectrum and thermal properties from given force constants (8 atoms): 4 s on 4 vCPUs (Intel Xeon).", "phonopy, phonon density of states from given force constants (8 atoms): 2 s on 4 vCPUs (Intel Xeon).", "phonopy, phonon dispersion from given force constants (8 atoms): 1 s on 4 vCPUs (Intel Xeon).", "Together these used 3.6 vCPU-hours."]}}